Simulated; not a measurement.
{"formula": "Hg2As3Br", "space_group": "C2/c", "property": "Seebeck coefficient against doping and temperature", "of": {"carriers": "electrons"}, "method": {"name": "Boltzmann equation at a constant relaxation time, on r²SCAN's bands with spin–orbit coupling and without rVV10", "program": "The DFT code and BoltzTraP2 26.3.1", "known_error": "In our only tests with gaps over 1 eV in r²SCAN, on three oxides and TiCoSb, whose gaps reach 2.2 eV, it fell short of all 14 measured coefficients, typically by a third. Our checks add no k-points between the lines that a note describes, so a value can occasionally be off by several times what they show, above all where many bands cross near an edge, as in a supercell."}, "notes": ["Each mass is that of one parabolic band with as many electrons and the same conductivity or Seebeck coefficient. Those are of the electrons alone, and count the undoped crystal's own among them.", "The values without an axis are for grains of all orientations side by side. In so low a symmetry the axes are the conductivity's principal ones, which are found anew at each doping and temperature.", "While one sign of carrier conducts, the coefficient depends on how the relaxation time changes with energy, and not on its length. The second set of values has scattering in proportion to the density of states, which in doped crystals missed measurements by more, nearly always falling short, and sometimes had the wrong sign.", "The highest power factor is sought among the dopings of 10¹⁷ to 10²¹ per cm³ that give the coefficient the carriers' own sign, and leave the Fermi level within 0.5 eV of the gap.", "Doping only moves the Fermi level in the static crystal's bands, which is crude at 10²¹ per cm³. Phonon drag and polarons are left out, and whether the crystal can be so doped or so heated isn't calculated.", "The remaining notes are on the crystal's structure and ground state.", "Without spin–orbit coupling, a narrow gap in r²SCAN+rVV10 of a compound of Sb, Te, Hg or Tl can be too wide as well as too narrow."], "caution": "The crystal's structure or ground state is in some doubt; see the notes after the results.", "structure": {"cell": {"a": 8.121, "b": 9.32, "c": 8.171, "beta": 99.25}, "sites": [["Hg", "8f", 0.2213, 0.1321, 0.1538], ["As", "4e", 0, 0.295, 0.25], ["As", "8f", 0.1292, 0.4387, 0.4855], ["Br", "4e", 0, 0.8653, 0.25]], "relaxed_in": "r²SCAN+rVV10", "starting_structure": "a calculated one from the Materials Project"}, "values": {"net_doping_per_cm3": [1e+18, 1e+19, 1e+20, 1e+21], "seebeck_coefficient_microvolt_per_K": {"300 K": [-468, -276, -115, -32], "600 K": [-572, -375, -191, -60], "900 K": [-621, -433, -242, -86]}, "seebeck_coefficient_with_scattering_by_density_of_states_microvolt_per_K": {"300 K": [-399, -209, -68, 0], "600 K": [-500, -304, -127, -7], "900 K": [-554, -360, -172, -25]}, "seebeck_coefficient_by_axis_microvolt_per_K": {"best conducting": {"300 K": [-462, -269, -110, -33], "600 K": [-565, -368, -185, -64], "900 K": [-617, -429, -239, -92]}, "second": {"300 K": [-468, -275, -113, -36], "600 K": [-566, -369, -184, -66], "900 K": [-612, -422, -230, -90]}, "third": {"300 K": [-487, -294, -127, -24], "600 K": [-595, -398, -211, -48], "900 K": [-639, -455, -262, -71]}}, "conductivity_over_relaxation_time_1e18_per_ohm_m_s": {"300 K": [0.073, 0.72, 7.0, 49], "600 K": [0.067, 0.67, 6.4, 46], "900 K": [0.06, 0.59, 5.7, 42]}, "conductivity_over_relaxation_time_by_axis_1e18_per_ohm_m_s": {"best conducting": {"300 K": [0.11, 1.0, 9.5, 63], "600 K": [0.092, 0.91, 8.6, 59], "900 K": [0.081, 0.79, 7.5, 55]}, "second": {"300 K": [0.073, 0.73, 7.0, 43], "600 K": [0.066, 0.66, 6.2, 40], "900 K": [0.057, 0.56, 5.3, 36]}, "third": {"300 K": [0.04, 0.4, 4.4, 41], "600 K": [0.043, 0.43, 4.4, 38], "900 K": [0.043, 0.43, 4.3, 34]}}, "undoped_seebeck_coefficient_microvolt_per_K": {"600 K": -381, "900 K": -276}, "undoped_seebeck_coefficient_with_scattering_by_density_of_states_microvolt_per_K": {"600 K": -752, "900 K": -535}, "undoped_seebeck_coefficient_by_axis_microvolt_per_K": {"best conducting": {"600 K": -401, "900 K": -301}, "second": {"600 K": -516, "900 K": -357}, "third": {"600 K": -180, "900 K": -149}}, "undoped_conductivity_over_relaxation_time_1e18_per_ohm_m_s": {"600 K": 0.00011, "900 K": 0.0092}, "undoped_conductivity_over_relaxation_time_by_axis_1e18_per_ohm_m_s": {"best conducting": {"600 K": 0.00015, "900 K": 0.012}, "second": {"600 K": 9.8e-05, "900 K": 0.0082}, "third": {"600 K": 7.9e-05, "900 K": 0.0075}}, "undoped_carriers_of_each_sign_per_cm3": {"600 K": 1100000000000000.0, "900 K": 1.1e+17}, "fermi_level_above_the_conduction_band_bottom_eV": {"300 K": [-0.07, -0.01, 0.09, 0.33], "600 K": [-0.21, -0.08, 0.06, 0.31], "900 K": [-0.37, -0.19, 0.01, 0.29]}, "conductivity_mass_in_electron_masses": {"300 K": [0.39, 0.39, 0.4, 0.57], "600 K": [0.42, 0.42, 0.44, 0.61], "900 K": [0.47, 0.48, 0.49, 0.67]}, "seebeck_mass_in_electron_masses": {"300 K": [0.82, 0.84, 0.92, 1.1], "600 K": [0.92, 0.92, 0.95, 1.0], "900 K": [0.97, 0.97, 0.98, 1.0]}, "highest_power_factor_over_relaxation_time_1e10_W_per_m_K2_s": {"300 K": 9.2, "600 K": 25, "900 K": 41}, "doping_at_that_power_factor_per_cm3": {"300 K": 9e+19, "600 K": 2e+20, "900 K": 3e+20}, "seebeck_coefficient_at_that_power_factor_microvolt_per_K": {"300 K": -124, "600 K": -138, "900 K": -154}, "gap_of_these_bands_eV": 1.18}, "ground_state": {"method": "r²SCAN+rVV10", "program": "dft", "energy_above_hull_meV_per_atom": 0, "magnetic_order": "none"}, "notes_on_the_results": {"notes": ["The bands have a gap of 1.18 eV, against a gap of 1.19 eV without spin–orbit coupling.", "Within 0.3 eV of their bottom, the conduction bands have minima at a point near k = (0, 0.53, 0) (2 valleys) and at a point near k = (0.53, 0, 0.35) (2 valleys, 0.04 eV higher). Here k is in the reciprocal axes of the conventional cell. Valleys with a barrier of under 15 meV between them count as one. Where two bands cross, the interpolation can make the crossing look like a valley.", "The sums count the calculated bands' states within 1.2 eV of the band edges, with BoltzTraP2's limit on the Fermi function's argument (fd._FD_XMAX) set to 60. For the second set, our script finds the mean squared velocity at each energy in bins of 0.005 meV, on up to eight randomly shifted k-meshes.", "BoltzTraP2 interpolated the bands from 1,588 k-points that symmetry leaves distinct, and misses further points near the edges by about 1 meV. The crystal's lattice planes lie up to 8.1 Å apart, so each k-point near a band edge was put on a line of 12 across the zone, at right angles to those planes. As a check, the sums were repeated with lines of half as many, and with a Fourier series that is smoother from one line to the next, each time with other random shifts. That changes the given tables of Seebeck coefficients and conductivities by 4% or less, with a coefficient's size taken as at least 86 μV/K and at most 500.", "The undoped values hang on the gap, and the coefficient above all on the assumption that electrons and holes have the same relaxation time. At 600 K they hold only for a perfect crystal, since a real one's defects can outnumber so few carriers. At 300 K so few carriers cross the gap that they aren't given.", "The remaining notes are on the crystal's structure and ground state.", "Learned potentials relaxed some other structures of this formula and put them higher, and DFT didn't calculate them, so one may still be lower."]}, "run_times": {"this_property": ["r²SCAN single point, 2 runs (12 atoms): 11 s (32 k-points) and 27 s (147 k-points) on 4 vCPUs (AMD EPYC).", "r²SCAN single point with band energies, 3 runs (12 atoms, 32 k-points): from 8 s (bands at 55 k-points) to 11 s (bands at 72 k-points) on 16 vCPUs (AMD EPYC), summing to 28 s.", "r²SCAN+SOC single point with band energies, 5 runs (12 atoms, 32 k-points): from 19 s (bands at 44 k-points) to 70 s (bands at 117 k-points) on 16 vCPUs, summing to 4.0 min.", "r²SCAN+SOC single point with band energies, 5 runs (12 atoms, 32 k-points): from 79 s (bands at 216 k-points) to 3.3 min (bands at 217 k-points) on 16 vCPUs (Intel Xeon), summing to 13 min.", "BoltzTraP2, band interpolation and Boltzmann transport, 3 runs (12 atoms, 10 bands): from 13 s to 19 s (both of those: 1,588 irreducible k-points) on 4 vCPUs, summing to 48 s.", "BoltzTraP2, band interpolation and search for valleys (12 atoms, 10 bands, 512 irreducible k-points): 4 s on 4 vCPUs (AMD EPYC).", "Together these used 4.9 vCPU-hours."]}}